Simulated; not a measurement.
{"formula": "KCu3Te2", "space_group": "C2/m", "property": "point defect", "of": {"defect": "I on Te's site", "site": ["Te", "4i", 0.4782, 0, 0.7513]}, "method": {"name": "r²SCAN supercell at one k-point, searched from several starting structures in PBEsol, corrected for its size, and set against HSE06's band edges", "program": "VASP 6.6.1, with our DFT code for the band edges and the permittivity, and pydefect 0.10.1 for the correction", "known_error": "Twenty donors' levels were 0.15 eV from measured ones on average, but the seven deeper than 0.1 eV were 0.4 off and the worst 1.4; formation energies were 0.5 eV off for Schottky and Frenkel pairs, nearly all in halides, and a like calculation of neutral oxygen vacancies was 0.8 eV off."}, "notes": ["The band edges are HSE06's, by our DFT code, 1.4 eV apart. Aligned by the mean electrostatic potential, HSE06's valence-band top lies 0.41 eV below r²SCAN's, and its conduction-band bottom 0.07 eV above r²SCAN's, whose gap is 0.88 eV with the supercell's settings. These values leave out spin–orbit coupling, which narrows the ground state's gap by 0.06 eV. Unless it is said below, a deep level stays put while those edges move, so its depth changes by that edge's shift.", "Only the nearest neighbours are listed, so longer bonds may be left out.", "The remaining notes are on the crystal's structure and ground state.", "r²SCAN puts Cu's and Ag's filled d levels too high, so such a compound's gap is typically 0.6 to 1.1 eV too narrow, and can close."], "caution": "Some of these results are doubtful; see the notes after them.", "values": {"stable_charges": null, "transition_levels": null, "formation_energy_with_fermi_level_at_valence_band_top_eV": null, "formation_energy_with_fermi_level_in_mid_gap_eV": null}, "structure": {"cell": {"a": 16.455, "b": 4.233, "c": 8.694, "beta": 111.02}, "sites": [["K", "4i", 0.1312, 0, 0.0438], ["Cu", "4i", 0.0863, 0, 0.4147], ["Cu", "4i", 0.3004, 0, 0.5227], ["Cu", "4i", 0.4173, 0, 0.4094], ["Te", "4i", 0.2034, 0, 0.6993], ["Te", "4i", 0.4782, 0, 0.7513]], "relaxed_in": "r²SCAN", "starting_structure": "a measured one from the Crystallography Open Database"}, "ground_state": {"method": "r²SCAN", "program": "our DFT code", "energy_above_hull_meV_per_atom": 20, "magnetic_order": "none"}, "notes_on_the_results": {"notes": ["Charges from +1 to −3 were calculated, in a supercell of 48 atoms whose images lie 9.8 Å apart. There, at one mean-value k-point, away from Γ, VASP relaxed 19 defect structures with PBEsol, and then, with r²SCAN, the best at each charge that the defect held. A relaxation stops, often at its first step in the second functional, once it is predicted to gain under 4 meV more in the first or 8 meV in the second, and that gain is counted. One that runs out of steps may have up to 50 meV left. The size correction (after Kumagai and Oba) uses a static permittivity taken as 10 to 20 by axis. In our DFT code's perturbation theory with r²SCAN a polar vibration is too near zero in frequency to fix the permittivity, and that vibration is taken as real and very soft. Of two sites it is on the one that is lowest at a charge of +1, by 0.13 eV in PBEsol. Its other charges were started only there, and on another site its levels may differ.", "The defect's levels aren't settled, since at a charge of −1 and −2 the whole cell rearranged. Started from the same rearrangement, the perfect supercell gains nothing that matters in PBEsol, so the rearrangement is the defect's own, and reaches too far for this cell.", "The study goes on without counting those runs of the defect, so none of the numbers below is settled. That leaves no calculated state at a charge of −1 and −2, though one there may be stable. It may lie far lower, so any formation energy below may be far too high, and any charge beyond those that were calculated is a guess. As the Fermi level rises through the gap, the defect's charge goes from +1 to 0. (+1/0) lies 1.08 eV above the valence-band top and 0.27 eV below the conduction-band bottom.", "At a charge of +1, it has 5 Cu at 2.61 to 3.59 Å and 4 K at 3.54 to 3.65 Å, where Te had 5 Cu at 2.57 to 2.89 Å and 4 K at 3.56 to 3.63 Å, and 2 Cu atoms have moved 0.8 to 0.9 Å off their sites. At a charge of 0, with one unpaired electron and 62% of the atoms' spin on one Te, one I and five Cu, it has 4 Cu at 2.78 to 3.22 Å and 4 K at 3.43 to 3.49 Å, where Te had 5 Cu at 2.57 to 2.89 Å and 4 K at 3.56 to 3.63 Å (of which 1 Cu is now 3.58 Å away), and lies 0.5 Å off the site, and 2 Cu atoms have moved 0.8 to 0.9 Å off their sites.", "Formation energy, not settled: 1.81 eV with the Fermi level in mid-gap (1.14 eV at the valence-band top and 2.22 eV at the conduction-band bottom), under the conditions of growth that favour the defect most, with chemical potentials, counted from the elements at 0 K, of −1.35 eV for I and −0.22 eV for Te, in equilibrium with elemental Cu, solid KCu₂Te₂ (structure by analogy), solid Cu₇Te₄ from OQMD and solid KI from the Materials Project. These energies put the crystal 20 meV per atom above its competing phases of other formulas, which is within the functional's error, so it is taken as level with them, which narrows the chemical potentials' range or fixes them.", "At a charge of 0 the defect can capture a hole from the valence-band top, which frees 1.08 eV. Its luminescence isn't settled, since its levels aren't, so these numbers are only for information. The atoms then move, by 14.5 amu^½ Å in mass-weighted distance, and give 0.64 eV to phonons, so the emission peaks at 0.44 eV. Of that relaxation, 0.08 eV is the correction for the cell's size, mostly for the ions' polarisation beyond it. The motion and its forces are only those within the cell. By the forces that set off that motion, the phonons' mean energy is 9 meV, and so the Huang–Rhys factor is 73. That makes the band 0.18 eV wide at half its height in the cold, and 0.43 eV at 300 K. The two states' parabolas cross 0.08 eV up, which is the classical barrier to capture without light. Any error in HSE06's gap passes into these energies.", "At a charge of −1, −2 and −3 at least one starting structure didn't settle, or rearranged the whole cell, and is left out.", "These further numbers aren't settled. States at a charge of −1 and −2 aren't counted, since the whole cell rearranged. If they are counted, then by r²SCAN's own states, at +1, 0, −1 and −2, (+1/−1) lies 0.59 eV below the conduction-band bottom, and (−1/−2) lies 0.19 eV below the conduction-band bottom. In PBEsol the perfect supercell rearranges too, and falls by 0.26 eV, so a rearranged cell's energy may include a gain that isn't the defect's.", "The test by which the rearrangement is called the defect's own counts from a perfect supercell that had already rearranged with no defect. By PBEsol, that cell's atoms had moved by 0.28 Å in the root mean square, and it had fallen by 0.26 eV (5 meV per atom). So at the search's rough settings the crystal itself isn't stable, and the rearrangement may not be the defect's own."]}, "run_times": {"this_property": ["Our DFT code, r²SCAN single point (12 atoms, 36 k-points): 8 s on 4 vCPUs (Intel Xeon 6975P-C).", "Our DFT code, HSE06 single point with band energies (12 atoms, 60 k-points, bands at 3 k-points): 1.7 min on 16 vCPUs (AMD EPYC 9R45).", "Our DFT code, HSE06 single point (12 atoms, 60 k-points): 71 s on 16 vCPUs (AMD EPYC 9R45).", "Our DFT code, r²SCAN single point with band energies (12 atoms, 80 k-points, bands at 4 k-points): 5 s on 16 vCPUs (Intel Xeon).", "Our DFT code, r²SCAN DFPT Γ-point phonons, permittivity and Born charges with their ground state (12 atoms, 96 k-points, further k-points of its own for the field's response): 2.1 min on 16 vCPUs (Intel Xeon).", "pydefect, finite-size charge corrections, 22 runs: 2 to 3 s each on 4 vCPUs, summing to 57 s.", "Its runs, timed or not, include those on the perfect crystal, and any on an element, but not those behind its hull of competing phases."]}}